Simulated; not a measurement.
{"formula": "MgAl2Te4", "space_group": "I-42m", "property": "lattice thermal conductivity", "of": {"temperature_K": 600}, "method": {"name": "the phonons' Boltzmann equation with three-phonon, four-phonon and isotope scattering, and wave-like tunnelling between branches, on forces from r²SCAN+rVV10", "program": "The DFT code, phono3py 4.13 and FourPhonon 1.3, with our own scripts for the force constants", "known_error": "In our test of r²SCAN near 300 K on 44 crystals that are bonded in three dimensions, it lay typically 13% above single crystals' measured values and 50% above polycrystals', and one in ten was off by a factor of 2."}, "notes": ["The crystal is taken as perfectly ordered, and any mixing of its elements on one kind of site, as in a solid solution, would usually lower the conductivity, and greatly if their masses differ widely.", "The conductivity is a mean over directions, for the perfect lattice as it is at 0 K, whether or not that survives to this temperature.", "The force constants were fitted to the forces in 148 randomly displaced supercells, with Born charges found by perturbation theory with r²SCAN.", "The strongest bonds set the cubic forces' share, which says little of a loosely held atom.", "The carriers' medians are weighted by the heat that each mode carries, and that of the free path needn't be the product of the other two. These medians follow whichever modes still carry the heat, so more scattering can raise them.", "The carriers' speed along a direction is only its part that way, and the figures that name no direction are of the mean.", "Branches are counted from the lowest at each wavevector.", "The phonons' mesh has 1,690 wavevectors, and a listed mode's share of the heat is that of all its equivalent wavevectors together. The modes nearest Γ also stand for the longer waves that the mesh misses, so their shares, and those of the lowest frequencies, depend on the mesh. The four-phonon rates are sampled at random, so the lifetime and share of a mode that is scattered mostly that way can be far off.", "Tunnelling between branches is in the conductivity, and is left out of the shares of the heat and of the medians.", "Wavevectors q are in the reciprocal axes of the conventional cell.", "The values leave out spin–orbit coupling.", "The remaining notes are on the crystal's structure and ground state.", "The gap in r²SCAN+rVV10 is typically 20 to 30% too narrow, by our tests.", "With spin–orbit coupling a gap in r²SCAN+rVV10 is usually too narrow, so it needn't be nearer the real one than the gap without."], "caution": "The crystal's structure or ground state is in some doubt; see the notes after the results.", "values": {"conductivity_W_per_m_K": 3.5, "conductivity_by_axis_W_per_m_K": {"a": 4.3, "b": 4.3, "c": 1.9}, "isotopically_pure_conductivity_W_per_m_K": 3.5, "conductivity_in_100_nm_grains_W_per_m_K": 2.5, "conductivity_by_axis_within_one_100_nm_grain_W_per_m_K": {"a": 3.2, "b": 3.2, "c": 1.2}, "frequency_below_which_heat_is_carried_in_100_nm_grains_cm-1": {"50%": 50, "90%": 87}, "percent_of_heat_by_the_lowest_three_branches_in_100_nm_grains": 59, "lattice_thermal_diffusivity_mm2_per_s": 2.7, "isochoric_heat_capacity_MJ_per_m3_K": 1.27, "heat_carriers": {"median_free_path_nm": 23, "median_speed_km_per_s": 1.8, "median_lifetime_ps": 12, "percent_of_heat_capacity_that_carries_half_the_heat": 3.2}, "heat_carriers_along_the_best_direction": {"median_speed_km_per_s": 1.4, "median_lifetime_ps": 11, "percent_of_heat_capacity_that_carries_half_the_heat": 2.3}, "heat_carriers_along_the_worst_direction": {"median_speed_km_per_s": 1.4, "median_lifetime_ps": 22, "percent_of_heat_capacity_that_carries_half_the_heat": 0.51}, "frequency_below_which_heat_is_carried_cm-1": {"50%": 41, "90%": 82}, "percent_of_heat_by_frequency_cm-1": {"0 to 20": 16, "20 to 40": 31, "40 to 60": 23, "60 to 80": 19, "80 to 100": 6, "100 to 120": 1, "over 120": 5}, "percent_of_heat_by_branch": {"1": 23, "2": 25, "3": 20, "4": 6, "5": 6, "6": 6, "7 to 21": 15}, "modes_that_carry_the_most_heat": [{"branch": 2, "at": "q = (1/13, 0, 0)", "equivalent_wavevectors": 4, "frequency_cm-1": 12, "speed_km_per_s": 2.6, "lifetime_ps": 130, "percent_of_heat": 1.9}, {"branch": 3, "at": "q = (1/13, 0, 0)", "equivalent_wavevectors": 4, "frequency_cm-1": 15, "speed_km_per_s": 3.4, "lifetime_ps": 72, "percent_of_heat": 1.8}, {"branch": 1, "at": "q = (1/13, 0, 0)", "equivalent_wavevectors": 4, "frequency_cm-1": 9, "speed_km_per_s": 2.1, "lifetime_ps": 160, "percent_of_heat": 1.5}, {"branch": 3, "at": "q = (1/13, 0, 1/5)", "equivalent_wavevectors": 8, "frequency_cm-1": 23, "speed_km_per_s": 3.2, "lifetime_ps": 32, "percent_of_heat": 1.5}, {"branch": 2, "at": "q = (1/13, 0, 1/5)", "equivalent_wavevectors": 8, "frequency_cm-1": 17, "speed_km_per_s": 2.5, "lifetime_ps": 50, "percent_of_heat": 1.4}, {"branch": 1, "at": "q = (1/13, 0, 1/5)", "equivalent_wavevectors": 8, "frequency_cm-1": 11, "speed_km_per_s": 1.7, "lifetime_ps": 110, "percent_of_heat": 1.4}, {"branch": 1, "at": "q = (2/13, 1/13, 0)", "equivalent_wavevectors": 8, "frequency_cm-1": 16, "speed_km_per_s": 3.0, "lifetime_ps": 43, "percent_of_heat": 1.2}, {"branch": 3, "at": "q = (1/13, 1/13, 1/5)", "equivalent_wavevectors": 8, "frequency_cm-1": 31, "speed_km_per_s": 3.7, "lifetime_ps": 23, "percent_of_heat": 1.2}], "heat_capacity_weighted_anharmonic_linewidth_percent_of_frequency": 1.7, "cubic_forces_at_classical_thermal_displacements_percent_of_harmonic": 27, "four_phonon_percent_of_heat_carrying_phonons_scattering": 18, "tunnelling_percent_of_conductivity": 3}, "structure": {"cell": {"a": 5.959, "c": 12.593}, "sites": [["Mg", "2a", 0, 0, 0], ["Al", "4d", 0, 0.5, 0.25], ["Te", "8i", 0.2279, 0.2279, 0.3759]], "relaxed_in": "r²SCAN+rVV10", "starting_structure": "a calculated one from the Alexandria database"}, "ground_state": {"method": "r²SCAN+rVV10", "program": "dft", "energy_above_hull_meV_per_atom": 17, "magnetic_order": "none"}, "notes_on_the_results": {"notes": ["The conductivity would be 25% higher without four-phonon scattering, and 4% lower in the relaxation-time approximation.", "Our own correction for the longest sound waves, which phono3py's mesh samples poorly, gives 6% of the conductivity.", "The grains' walls are taken to scatter every phonon. The conductivity in grains includes 0.11 W/(m K) of tunnelling, which was calculated again with the walls' scattering added to the modes' widths. The values by axis within one grain include tunnelling.", "Tunnelling isn't calculated again for the mean values without four-phonon scattering and with one isotope of each element, but is held at 0.11 W/(m K).", "By the fitted force constants, the lowest optical mode at Γ is 64 cm⁻¹, moving the atoms mostly perpendicular to c, with 88% of its kinetic energy on Te; and the lowest mode of the waves that double the cell, at q = (1/2, 1/2, 0), is 38 cm⁻¹, with 85% of its kinetic energy on Te. Under 40 cm⁻¹ the fit can be off by tens of cm⁻¹, and can hide a weak instability. A mode can be low because its atoms are heavy, so these shares needn't show which atom is held most loosely.", "A separate calculation of its harmonic spectrum, by frozen waves, found no imaginary mode at its own wavevectors.", "The remaining notes are on the crystal's structure and ground state.", "The crystal lies 17 meV per atom above another structure of this formula, one built by analogy with a form of ZnAl₂Te₄, in space group I-4."]}, "run_times": {"this_property": ["Drawing of randomly displaced supercells: 1 s on 4 vCPUs (Intel Xeon).", "r²SCAN+rVV10 single point, 120 runs: from 6 s (35 atoms, 6 k-points) to 25 s (35 atoms, 9 k-points) on 16 vCPUs (Intel Xeon), summing to 23 min.", "r²SCAN+rVV10 single point, 32 runs (21 atoms): from 14 s (9 k-points) to 24 s (12 k-points) on 4 vCPUs (Intel Xeon), summing to 10 min.", "r²SCAN DFPT permittivity and Born charges with their ground state (7 atoms, 75 k-points, further k-points of its own for the field's response): 67 s on 4 vCPUs (Intel Xeon).", "phono3py and FourPhonon, phonon Boltzmann transport with three-phonon scattering and randomly sampled four-phonon processes, after a fit of force constants to given forces (7 atoms, 1,690 three-phonon q-points): 3.7 min on 16 vCPUs (Intel Xeon).", "Together these used 8.0 vCPU-hours."]}}